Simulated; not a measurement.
{"material": "Al0.75Sc0.25N with Ga on 50% of the cation sites, stress-free", "wanted": "its permittivity, stiffness and piezoelectric constants", "series": ["Wurtzites with 24 Ga on cation sites, in a cell of 48 formula units, stress-free: the host changes", "Al0.75Sc0.25N with n Ga on cation sites, in a cell of 48 formula units, stress-free: the number n changes"], "method": "Plane-wave PAW DFT in our DFT code, at 0 K, in a neutral periodic cell of 48 formula units, Ga24Sc12Al12N48, with a smooth cutoff centred at 570 eV (510 in HSE06). Structures were searched with the learned potential PET-MAD, and relaxed on the forces of r²SCAN+rVV10. The cations are in one fixed quasi-random arrangement. The cell's a and c are relaxed, and it keeps its hexagonal shape. Values in r²SCAN, PBEsol, LDA and HSE06 are each relaxed again in that functional, on its own lattice. Gaps are between the last filled and the first empty level on four k-points that include Γ, after a search for lower electronic states. Optical permittivities and Born charges are by perturbation theory, on k-points that our DFT code refines. The ions' harmonic response, the stiffness and the Berry phases are by finite differences on the k-point (¼, ¼, ¼), and in HSE06 on those four points.", "definitions": "Permittivities are relative and at fixed strain, stiffnesses are at fixed field, and piezoelectric constants are the proper ones. All are those of one domain, with no part from moving walls, hopping defects or a change of phase. Axis 3 is c, from a cation to the anion that it bonds along c, and the tensors are averaged about it. d33f = e33/C33 and e31f = e31 − e33·C13/C33 are a clamped film's, kt² = e33²/(e33² + ε₀·ε33·C33), and the sound speed is the longitudinal one at open circuit. The effective polar frequency is that at which one vibration with all the Born charges' strength would give the ions' part of the permittivity. The shifts are means along axis 3, for a field or a strain along it, and linearity is tested only there. Coordinations are Hoppe's effective ones.", "known_errors": ["Mean errors of r²SCAN+rVV10 against measurements at room temperature, with marks that were set beforehand: undoped wurtzites' stiffness, 5% on 15 values (mark 10%); undoped wurtzites' piezoelectric constants, 17% on 6 values (mark 20%); undoped wurtzites' static permittivity, 8% on 5 values (mark 15%); AlScN's stiffness, 5% on 14 values (mark 10%) and 8% on 6 changes with doping (mark 50%); AlScN's piezoelectric constants e, 10% on 11 values (mark 20%) and 22% on 2 changes with doping (mark 50%); AlScN's piezoelectric constants d, 13% on 7 values (mark 30%); d33 in wurtzite alloys other than AlScN, 57% on 4 values (mark 30%), which misses; their gain in d33, 37% on 6 changes with doping (mark 50%); AlN alloys' coupling, 36% on 7 values (mark 30%) and 65% on 2 changes with doping (mark 50%), which misses; AlN alloys' sound speed, 6% on 5 values (mark 7%) and 20% on 3 changes with doping (mark 50%); AlN alloys' static permittivity, 19% on 8 values (mark 20%); wurtzites' optical permittivity, 12% on 11 values (mark 10%) and 37% on 5 changes with doping (mark 50%), which misses.", "For AlN and its alloys alone, the sizes were off by these amounts: static permittivity −35 to +15% (9 values); constants e −13 to +24% (14 values); constants d −22 to +28% (9 values); coupling −4 to +94% (7 values); stiffness −16 to +14% (19 values); optical permittivity −6 to −3% (3 values).", "Most alloys' measured values are films' or resonators', and laboratories differ by up to about half, so that error may not all be the method's. Strained films, GaN's piezoelectric constants and hosts other than AlN, GaN and ZnO weren't checked against measurements.", "Against denser k-meshes, in three alloys, the semilocal permittivities, stiffnesses and e33 moved by 0.2% at most, and the shears' e by under 2%.", "In 8 polar cells VASP, along our DFT code's patterns of shifts, differed on average by 12.6% in the ions' part of ε33, 1.2% in e33 and 0.3% in C33.", "In 12 nitride alloys, the standard deviation between two or three quasi-random arrangements was 0 to 8% in e33, 1 to 12% in d33f and 0 to 5% in ε33."], "phases": {"wurtzite": {"static_permittivity_33": {"r²SCAN+rVV10": 12.2, "r²SCAN": 12.25, "PBEsol": 12.91, "LDA": 12.57, "HSE06": 11.92}, "static_permittivity_11": {"r²SCAN+rVV10": 9.93, "r²SCAN": 9.99, "PBEsol": 10.51, "LDA": 10.24, "HSE06": 9.66}, "optical_permittivity_33": {"r²SCAN+rVV10": 5.54, "r²SCAN": 5.52, "PBEsol": 6.03, "LDA": 5.93, "HSE06": 5.22}, "optical_permittivity_11": {"r²SCAN+rVV10": 5.36, "r²SCAN": 5.34, "PBEsol": 5.81, "LDA": 5.72, "HSE06": 5.06}, "e33_C_per_m2": {"r²SCAN+rVV10": 1.69, "r²SCAN": 1.61, "PBEsol": 1.68, "LDA": 1.79, "HSE06": 1.65}, "e31_C_per_m2": {"r²SCAN+rVV10": -0.59, "r²SCAN": -0.55, "PBEsol": -0.58, "LDA": -0.62, "HSE06": -0.56}, "e15_C_per_m2": {"r²SCAN+rVV10": -0.28, "r²SCAN": -0.26, "PBEsol": -0.28, "LDA": -0.31, "HSE06": -0.27}, "d33_pm_per_V": {"r²SCAN+rVV10": 9.9, "r²SCAN": 9.3, "PBEsol": 10.7, "LDA": 11.1, "HSE06": 9.5}, "d31_pm_per_V": {"r²SCAN+rVV10": -4.0, "r²SCAN": -3.7, "PBEsol": -4.3, "LDA": -4.5, "HSE06": -3.8}, "d15_pm_per_V": {"r²SCAN+rVV10": -3.2, "r²SCAN": -2.9, "PBEsol": -3.5, "LDA": -3.6, "HSE06": -2.9}, "d33f_pm_per_V": {"r²SCAN+rVV10": 6.29, "r²SCAN": 5.97, "PBEsol": 6.67, "LDA": 6.78, "HSE06": 6.11}, "e31f_C_per_m2": {"r²SCAN+rVV10": -1.36, "r²SCAN": -1.27, "PBEsol": -1.38, "LDA": -1.49, "HSE06": -1.3}, "thickness_coupling_kt2_percent": {"r²SCAN+rVV10": 9.0, "r²SCAN": 8.1, "PBEsol": 8.9, "LDA": 9.8, "HSE06": 8.7}, "C33_GPa": {"r²SCAN+rVV10": 269, "r²SCAN": 269, "PBEsol": 252, "LDA": 264, "HSE06": 271}, "C11_GPa": {"r²SCAN+rVV10": 311, "r²SCAN": 310, "PBEsol": 294, "LDA": 310, "HSE06": 315}, "C12_GPa": {"r²SCAN+rVV10": 144, "r²SCAN": 140, "PBEsol": 138, "LDA": 149, "HSE06": 141}, "C13_GPa": {"r²SCAN+rVV10": 123, "r²SCAN": 120, "PBEsol": 119, "LDA": 128, "HSE06": 121}, "C44_GPa": {"r²SCAN+rVV10": 88, "r²SCAN": 89, "PBEsol": 82, "LDA": 85, "HSE06": 91}, "sound_speed_along_c_km_per_s": {"r²SCAN+rVV10": 7.9, "r²SCAN": 7.9, "PBEsol": 7.67, "LDA": 7.77, "HSE06": 7.93}, "gap_eV": {"r²SCAN+rVV10": 3.3, "r²SCAN": 3.31, "PBEsol": 2.8, "LDA": 3.01, "HSE06": 4.08}, "lattice_constants_A": {"r²SCAN+rVV10": [3.248, 5.139], "r²SCAN": [3.254, 5.152], "PBEsol": [3.251, 5.142], "LDA": [3.223, 5.094], "HSE06": [3.253, 5.144]}, "what_explains_them_in_r²SCAN+rVV10": {"c_over_a": 1.582, "mean_u": 0.385, "least_and_most_buckling_of_a_column_A": [0.42, 0.69], "volume_per_cation_site_A3": 23.48, "density_g_per_cm3": 4.728, "by_element": {"Ga": {"coordination": 4.0, "bond_A": 1.955, "bader_charge_e": 1.65, "born_charge_11_33_e": [2.67, 2.78], "shift_against_N_pm_per_MV_per_cm": 0.26, "shift_against_N_pm_per_percent_of_strain": 0.84}, "Al": {"coordination": 4.0, "bond_A": 1.9, "bader_charge_e": 2.49, "born_charge_11_33_e": [2.63, 2.73], "shift_against_N_pm_per_MV_per_cm": 0.23, "shift_against_N_pm_per_percent_of_strain": 0.84}, "Sc": {"coordination": 4.0, "bond_A": 2.075, "bader_charge_e": 1.89, "born_charge_11_33_e": [3.02, 3.28], "shift_against_N_pm_per_MV_per_cm": 0.41, "shift_against_N_pm_per_percent_of_strain": 2.32}, "N": {"coordination": 3.9, "bond_A": 1.96, "bader_charge_e": -1.92, "born_charge_11_33_e": [-2.75, -2.89]}}, "largest_shear_stress_that_the_held_shape_leaves_GPa": 0.3, "effective_polar_frequency_11_33_per_cm": [569, 496], "ions'_part_of_the_permittivity_33": {"linear": 6.66, "between fields of ±1 MV/cm": 6.65}, "with_the_ions_clamped": {"e33_C_per_m2": -0.77, "C33_GPa": 388}, "ions'_part_of_e33_C_per_m2": {"linear": 2.46, "between strains of ±0.5%": 2.46}}}}, "changes": {"from": "AlN with Sc on 25% of the cation sites, stress-free", "the wurtzite phase's static permittivity along c": {"r²SCAN+rVV10": 0.23, "r²SCAN": 0.27, "PBEsol": 0.11, "LDA": -0.01, "HSE06": 0.06, "methods_agree_on_the_sign": "too close to tell"}, "the wurtzite phase's e33, in C/m²": {"r²SCAN+rVV10": -0.56, "r²SCAN": -0.56, "PBEsol": -0.68, "LDA": -0.7, "HSE06": -0.62, "methods_agree_on_the_sign": "yes"}, "the wurtzite phase's d33 with its plane clamped, in pm/V": {"r²SCAN+rVV10": -2.77, "r²SCAN": -2.69, "PBEsol": -3.88, "LDA": -4.06, "HSE06": -3.09, "methods_agree_on_the_sign": "yes"}, "the wurtzite phase's thickness coupling kt², in %": {"r²SCAN+rVV10": -7.1, "r²SCAN": -6.9, "PBEsol": -9.1, "LDA": -9.7, "HSE06": -7.9, "methods_agree_on_the_sign": "yes"}, "the wurtzite phase's C33, in GPa": {"r²SCAN+rVV10": 21, "r²SCAN": 18, "PBEsol": 28, "LDA": 34, "HSE06": 25, "methods_agree_on_the_sign": "yes"}}, "r²SCAN+rVV10_structure_of_the_wurtzite_phase": {"cell_A": [[9.745, 0.0, 0.0], [0.0, 11.253, 0.0], [0.0, 0.0, 10.278]], "fractional_positions": {"Ga": "0.9993 0.0014 0.0004; 0.1620 0.2533 0.0032; 0.9958 0.0002 0.5022; 0.1559 0.2539 0.4994; 0.9958 0.1668 0.7518; 0.1602 0.4171 0.7546; 0.0027 0.6694 0.2514; 0.9971 0.4997 0.5016; 0.9933 0.6662 0.7493; 0.3291 0.1716 0.2588; 0.5012 0.4103 0.2550; 0.5081 0.2480 0.5008; 0.5050 0.9196 0.2549; 0.5019 0.9137 0.7475; 0.8357 0.2485 0.0038; 0.6727 0.9973 0.5042; 0.8343 0.2493 0.5012; 0.6748 0.1639 0.7496; 0.8380 0.4166 0.7547; 0.6663 0.5035 0.9987; 0.8381 0.9192 0.2508; 0.6748 0.5027 0.5043; 0.8340 0.7504 0.5021; 0.6748 0.6720 0.7540", "Al": "0.9990 0.1633 0.2510; 0.1627 0.4138 0.2463; 0.0006 0.5004 0.0001; 0.1574 0.9182 0.2568; 0.1592 0.7529 0.5036; 0.1593 0.9177 0.7465; 0.3332 0.4987 0.0060; 0.5010 0.7480 0.9981; 0.5071 0.7505 0.5038; 0.6693 0.1613 0.2562; 0.8372 0.7484 0.9979; 0.8400 0.9154 0.7505", "Sc": "0.1576 0.7497 0.9935; 0.3287 0.9991 0.0058; 0.5017 0.2539 0.0023; 0.3322 0.9944 0.4847; 0.3276 0.1639 0.7392; 0.5045 0.4184 0.7435; 0.3317 0.6714 0.2452; 0.3282 0.4986 0.4888; 0.3323 0.6691 0.7443; 0.6721 0.9941 0.9940; 0.8367 0.4130 0.2437; 0.6698 0.6710 0.2440", "N": "0.0044 0.0040 0.1923; 0.1585 0.2503 0.1951; 0.9973 0.1638 0.4363; 0.1508 0.4133 0.4292; 0.9978 0.0006 0.6925; 0.1509 0.2562 0.6883; 0.9991 0.1680 0.9420; 0.1658 0.4218 0.9464; 0.0132 0.5056 0.1836; 0.1592 0.7626 0.1939; 0.0015 0.6662 0.4433; 0.1496 0.9089 0.4391; 0.9991 0.5014 0.6919; 0.1523 0.7574 0.6909; 0.9845 0.6559 0.9382; 0.1578 0.9223 0.9298; 0.3262 0.9998 0.2173; 0.5048 0.2420 0.2058; 0.3306 0.1788 0.4510; 0.5132 0.4141 0.4472; 0.3277 0.9848 0.6897; 0.5115 0.2420 0.6906; 0.3248 0.1720 0.9421; 0.4963 0.4285 0.9446; 0.3300 0.4868 0.1958; 0.5002 0.7621 0.1809; 0.3327 0.6832 0.4539; 0.5157 0.9082 0.4438; 0.3221 0.4949 0.6876; 0.5132 0.7507 0.6869; 0.3409 0.6601 0.9537; 0.4965 0.9049 0.9367; 0.6688 0.0028 0.1972; 0.8331 0.2341 0.1942; 0.6708 0.1623 0.4412; 0.8339 0.4157 0.4453; 0.6754 0.9959 0.6975; 0.8345 0.2516 0.6913; 0.6759 0.1693 0.9377; 0.8378 0.4168 0.9495; 0.6581 0.4955 0.1877; 0.8459 0.7569 0.1822; 0.6659 0.6675 0.4465; 0.8347 0.9151 0.4409; 0.6821 0.5084 0.6947; 0.8354 0.7566 0.6915; 0.6694 0.6727 0.9482; 0.8469 0.9060 0.9343"}}, "run_times": ["one phase's search with PET-MAD, and its r²SCAN+rVV10 relaxations in our DFT code, 2 runs (96 atoms): 164 to 209 s each on 8 vCPUs (AMD EPYC).", "r²SCAN+rVV10 relaxations and responses to fields and strains, for 1 phase, in our DFT code (96 atoms): 1,021 s on 16 vCPUs (AMD EPYC).", "the phases relaxed again in r²SCAN, in our DFT code, with steps from PET-MAD (96 atoms): 66 s on 8 vCPUs (AMD EPYC).", "r²SCAN relaxations and responses to fields and strains, for 1 phase, in our DFT code (96 atoms): 658 s on 16 vCPUs (AMD EPYC).", "the phases relaxed again in PBEsol, in our DFT code, with steps from PET-MAD (96 atoms): 48 s on 8 vCPUs (AMD EPYC).", "PBEsol relaxations and responses to fields and strains, for 1 phase, in our DFT code (96 atoms): 1,500 s on 16 vCPUs (Intel Xeon).", "the phases relaxed again in LDA, in our DFT code, with steps from PET-MAD (96 atoms): 57 s on 8 vCPUs (AMD EPYC).", "LDA relaxations and responses to fields and strains, for 1 phase, in our DFT code (96 atoms): 424 s on 16 vCPUs (AMD EPYC).", "HSE06 relaxations and responses to fields and strains, for 1 phase, in our DFT code (96 atoms): 187 s on one H200."]}